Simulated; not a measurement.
{"formula": "MgPd6Te2", "space_group": "P-62m", "property": "relaxed structure and formation energy", "method": {"name": "r²SCAN", "program": "our DFT code", "known_error": "On compounds other than oxides and halides in our tests, it missed measured formation enthalpies by 0.06 eV per atom and volumes by 1.6% on average. Its competing phases and elements may have used any of our builds. Put on one zero, their energies agreed within 0.13 meV per atom in nine of ten, but about one magnetic run in fifty ended in another state."}, "notes": ["A learned potential took the relaxation's first steps, and DFT finished it. No distortion of lower symmetry was looked for, except any that an order of spins or orbitals brings, so the crystal may be unstable against one.", "The values with spin–orbit coupling rest on a further run, with no atom moved. All the others leave it out. In our tests on six compounds, our DFT code and VASP differed by 0.01 eV per atom on average in the coupling's effect on the formation energy.", "The hull is built from a list of measured and predicted phases of these elements, in the same method. Most of those were relaxed by a learned potential and then loosely by DFT, which in a few left the potential's cell as it was.", "In our tests the cohesive energies of 22 transition metals missed by 0.4 eV per atom on average, and a compound carries its elements' errors in proportion.", "The states at the Fermi level are averaged over about 0.1 eV.", "A label such as Pd1 counts that element's sites, in the structure's order.", "The formation energy is relative to hcp Mg, fcc Pd (ferromagnetic in r²SCAN, unlike the real metal; the moments lower that metal by about 10 meV per Pd atom) and trigonal Te.", "Our list of phases has no other structure of this formula, so none was compared."], "structure": {"cell": {"a": 7.072, "c": 3.584}, "sites": [["Mg", "1a", 0, 0, 0], ["Pd", "3f", 0.3811, 0, 0], ["Pd", "3g", 0.7345, 0, 0.5], ["Te", "2d", "1/3", "2/3", 0.5]], "relaxed_in": "r²SCAN", "before_relaxation": {"source": "a calculated one from the Alexandria database", "space_group": "P-62m", "cell": {"a": 7.3, "c": 3.407}, "sites": [["Mg", "1a", 0, 0, 0], ["Pd", "3f", 0.3754, 0, 0], ["Pd", "3g", 0.7228, 0, 0.5], ["Te", "2d", "1/3", "2/3", 0.5]]}}, "values": {"formation_energy_eV_per_atom": -0.356, "energy_above_hull_meV_per_atom": 103, "cohesive_energy_eV_per_atom": 3.78, "band_gap_eV": 0.0, "states_at_fermi_level_per_eV_per_atom": 0.4, "unenhanced_sommerfeld_coefficient_mJ_per_K2_per_mol_of_atoms": 0.95, "density_g_per_cm3": 9.82, "volume_Å3_per_atom": 17.25, "magnetic_order": "none", "formation_energy_with_spin_orbit_eV_per_atom": -0.346, "band_gap_with_spin_orbit_eV": 0.0, "states_at_fermi_level_with_spin_orbit_per_eV_per_atom": 0.4, "dimensions_of_bonding": 3, "is_polar": false, "nearest_neighbours_Å": {"Mg–Pd": 2.6, "Pd–Te": 2.63}, "neighbours": {"Mg": "9 Pd (6 at 2.60 and 3 at 2.70 Å) [tricapped trigonal prism]", "Pd1": "1 Mg at 2.70 Å, 4 Te at 2.84 Å and 6 Pd (4 at 2.99 and 2 at 3.08 Å)", "Pd2": "2 Mg at 2.60 Å, 2 Te at 2.63 Å and 6 Pd (4 at 2.99 and 2 at 3.08 Å)", "Te": "9 Pd (3 at 2.63 and 6 at 2.84 Å)"}, "shortest_distances_of_other_pairs_Å": {"Mg–Mg": 3.58}, "lowest_mixture_of_other_formulas": [{"formula": "MgPd5Te", "space_group": "P4/mmm", "share_of_atoms": 0.7, "formation_energy_eV_per_atom": -0.465, "structure_is_from": "OQMD"}, {"formula": "Pd3Te2", "space_group": "R32", "share_of_atoms": 0.278, "formation_energy_eV_per_atom": -0.398, "structure_is_from": "OQMD"}, {"formula": "MgTe", "space_group": "P6_3mc", "share_of_atoms": 0.022, "formation_energy_eV_per_atom": -1.061, "structure_is_from": "the Materials Project"}], "energy_above_that_mixture_meV_per_atom": 103}, "notes_on_the_results": {"notes": ["Through its 4 Te, Pd1 shares edges with 8 Pd, and corners with 16 Pd (Pd–Te–Pd 66 to 141°). Through its 2 Te, Pd2 shares edges with 2 Pd, and corners with 12 Pd (Pd–Te–Pd 66 to 141°). That count leaves out Mg.", "No lower state came from starting with parallel spins."]}, "run_times": {"relaxation_and_ground_state": ["The learned potential PET-MAD, first guess at the structure, which DFT may not use (9 atoms): 12 s on 4 vCPUs (AMD EPYC).", "Our DFT code, r²SCAN single point, 5 runs (9 atoms): from 17 s (250 k-points, light settings) to 32 s (686 k-points) on 4 vCPUs (Intel Xeon), summing to 2.2 min.", "Our DFT code, r²SCAN relaxation (9 atoms, 297 k-points, 10 steps): 71 s on 4 vCPUs (Intel Xeon).", "Our DFT code, r²SCAN single point with band energies (9 atoms, 396 k-points, bands at 148 k-points): 9 s on 16 vCPUs (AMD EPYC).", "Our DFT code, r²SCAN single point with density of states (9 atoms, 128 k-points, 1,024-point k-mesh for the density of states): 28 s on 4 vCPUs (Intel Xeon).", "Our DFT code, r²SCAN+SOC single point with density of states (9 atoms, 128 k-points, 1,024-point k-mesh for the density of states): 35 s on 16 vCPUs (Intel Xeon).", "Together these used 28 vCPU-minutes."]}}